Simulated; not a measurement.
{"formula": "Al(SeH)Se", "space_group": "Pm", "property": "effective masses", "method": {"name": "r²SCAN+rVV10 without spin–orbit coupling or phonons, as the bare bands' conductivity masses, averaged over each edge's carriers at 300 K", "program": "The DFT code and BoltzTraP2 26.3.1", "known_error": "In our tests against HSE06 with spin–orbit coupling, r²SCAN's mean masses were 8% off for the electrons of 12 semiconductors and 13% off for the holes of nine, which were mostly too light."}, "notes": ["A carrier's mass is the harmonic mean over directions.", "The distance to the next band is the least at one k-point, among the states within 0.1 eV of the edge.", "Coordinates of k are in the reciprocal axes of the conventional cell.", "The remaining notes are on the crystal's structure and ground state.", "The gap in r²SCAN+rVV10 is typically 20 to 30% too narrow, by our tests."], "structure": {"cell": {"a": 5.387, "b": 6.082, "c": 5.359, "beta": 89.91}, "sites": [["Al", "2c", 0, 0.2499, 0], ["H", "1a", 0.0827, 0, 0.5503], ["H", "1b", 0.4617, 0.5, 0.0444], ["Se", "1a", 0.2715, 0, 0.7614], ["Se", "1a", 0.7739, 0, 0.2484], ["Se", "1b", 0.2642, 0.5, 0.2474], ["Se", "1b", 0.7798, 0.5, 0.7479]], "relaxed_in": "r²SCAN+rVV10", "starting_structure": "a calculated one from the Open Quantum Materials Database"}, "values": {"electron_mass_mₑ": 0.95, "electron_masses_by_direction_mₑ": {"at 4° from the normal to the ab plane": 0.5, "at 4° from a": 1.7, "along b": 1.9}, "electron_density_of_states_mass_mₑ": 1.4, "effective_density_of_conduction_states_at_300_K_per_cm3": 4.2e+19, "conduction_bottom_at": "Γ", "distance_to_the_next_conduction_band_eV": 0.05, "hole_mass_mₑ": 1.1, "hole_masses_by_direction_mₑ": {"at 8° from [10−1]": 0.68, "at 9° from [101]": 0.99, "along b": 2.7}, "hole_density_of_states_mass_mₑ": 1.7, "effective_density_of_valence_states_at_300_K_per_cm3": 5.5e+19, "valence_top_at": "near k = (0.5, 0.42, 0.5)", "distance_to_the_next_valence_band_eV": 0.01}, "ground_state": {"method": "r²SCAN+rVV10", "program": "dft", "energy_above_hull_meV_per_atom": 12, "magnetic_order": "none"}, "run_times": {"this_property": ["r²SCAN+rVV10 single point with band energies, 2 runs (8 atoms, 54 k-points): 6 s (bands at 1 k-point) and 13 s (bands at 93 k-points) on 4 vCPUs (AMD EPYC).", "r²SCAN+rVV10 single point with band energies, 4 runs (8 atoms, 54 k-points): from 6 s (bands at 285 k-points) to 28 s (bands at 260 k-points) on 16 vCPUs, summing to 57 s.", "BoltzTraP2, band interpolation and Boltzmann transport (8 atoms, 6 bands, 598 irreducible k-points): 6 s on 4 vCPUs (Intel Xeon).", "Together these used 17 vCPU-minutes."]}}